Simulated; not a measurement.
{"formula": "SrZr0.875Sn0.125O3", "space_group": "I4/mcm", "property": "random alloy", "of": {"alloy": "SrZr1-xSnxO3", "x": 0.125}, "method": {"name": "r²SCAN on a special quasirandom cell of 120 atoms, at 0 K and without the entropy of mixing; the gap is HSE06's without spin–orbit coupling, self-consistent on one k-point, plus what a dense mesh adds in the end members, and with degenerate band edges averaged", "program": "The DFT code, and icet 4.0 for the arrangement", "known_error": "We have no test on such alloys, and in our tests on seven alloys with a gap and no moments, whose interaction parameters were between 0 and 0.25 eV, those lay 0.03 eV from measured or fitted values on average, usually above."}, "notes": ["In our tests two codes' mixing energies differed by up to 1.3 meV per atom, which here would be 0.06 eV in the interaction parameter.", "The cell holds only 3 Sn atoms, so it is a rough stand-in for a random alloy.", "The distances are means over each shared site's 6 nearest atoms in the structure that is given, and leave out any bond that the cell has formed since."], "caution": "Some of these results are doubtful; see the notes after them.", "values": {"band_gap_eV": null, "end_members_gaps_in_this_structure_eV": {"SrZrO3": 5.22, "SrSnO3": 3.49}, "mixing_energy_meV_per_atom": -8.5, "interaction_parameter_eV_per_shared_site": -0.39, "formation_energy_eV_per_atom": -3.452, "density_g_per_cm3": 5.52, "volume_Å3_per_atom": 13.84, "volume_above_vegards_law_percent": 0.1, "mean_lengths_of_the_given_structures_bonds_Å": {"Zr–O": 2.1, "Sn–O": 2.07}}, "structure": {"cell": {"a": 5.798, "c": 8.234}, "sites": [["Sr", "4b", 0, 0.5, 0.25], [{"Zr": 0.875, "Sn": 0.125}, "4c", 0, 0, 0], ["O", "4a", 0, 0, 0.25], ["O", "8h", 0.2087, 0.7087, 0]], "relaxed_in": "r²SCAN", "starting_structure": "one between the relaxed SrZrO3 and SrSnO3, both begun in the structure of SrZrO3, which is a calculated one from the Materials Project"}, "ground_state": {"method": "r²SCAN", "program": "dft", "energy_above_hull_meV_per_atom": 5}, "notes_on_the_results": {"notes": ["The cell didn't keep the structure that is given, since the atoms of one kind of site moved 0.36 Å together, so its values are those of a distorted form.", "Its gap in HSE06 has no value. Taken as they stand, this cell's levels give 5.38 eV, but that is 0.4 eV above the line between the end members' gaps, which may come from a distortion that they weren't free to make, or from so small a cell's lack of the clusters that would narrow it.", "By a learned potential, SrZrO3 would distort in this structure and gain 6 meV per atom. Its energy and volume leave that out, while the alloy's cell was free to distort, so the mixing energy may be too low, and the departure from Vegard's law may be the distortion's.", "By a learned potential, SrSnO3 would distort in this structure and gain 4 meV per atom. Its energy and volume leave that out, while the alloy's cell was free to distort, so the mixing energy may be too low, and the departure from Vegard's law may be the distortion's.", "Among measured and predicted phases the hull is of SrZrO3 (Pnma) and Sr2ZrSnO6 (P2_1/c), and lies 14 meV per atom below the end members in this structure, from which the mixing energy is taken.", "The structure is the supercell's average, in SrZrO3's symmetry, and the atoms lie up to 0.41 Å from its sites. A learned potential took the relaxation's first steps, and DFT finished it.", "The formation energy is relative to fcc Sr (ferromagnetic in r²SCAN, unlike the real metal; the moments lower that metal by about 8 meV per Sr atom), ω-Zr (lower in r²SCAN than its usual form), grey Sn and O₂ molecules."]}, "run_times": {"this_property": ["r²SCAN single point, 2 runs (10 atoms): 7 s (75 k-points, spin-polarised) and 7 s (7×7×7 k-mesh) on 4 vCPUs (AMD EPYC).", "r²SCAN relaxation (10 atoms, 75 k-points, 5 steps): 8 s on 4 vCPUs (AMD EPYC).", "r²SCAN single point with band energies, 3 runs (10 atoms, 75 k-points): from 4 s (bands at 6 k-points) to 9 s (bands at 60 k-points) on 4 vCPUs (AMD EPYC), summing to 20 s.", "The learned potential PET-MAD, first guess at the structure, which DFT may not use (10 atoms): 16 s on 4 vCPUs (AMD EPYC).", "r²SCAN single point, 4 runs (10 atoms): from 6 s to 10 s (both of those: 96 k-points) on 4 vCPUs (Intel Xeon), summing to 31 s.", "r²SCAN relaxation (10 atoms, 75 k-points, 5 steps): 7 s on 4 vCPUs (Intel Xeon).", "r²SCAN relaxation (120 atoms, 2×2×2 k-mesh, 5 steps): 80 s on 16 vCPUs (Intel Xeon).", "r²SCAN single point with band energies, 4 runs (10 atoms): from 6 s (75 k-points, bands at 24 k-points) to 8 s (75 k-points, bands at 64 k-points) on 4 vCPUs (Intel Xeon), summing to 26 s.", "r²SCAN single point with band energies (120 atoms, 1 k-point, bands at 11 k-points): 1.8 min on 16 vCPUs (Intel Xeon).", "The learned potential PET-MAD, relaxations of the shaken end members, with the choice of their supercell (120 atoms): 5.2 min on 4 vCPUs (AMD EPYC).", "HSE06 single point with band energies, 4 runs (10 atoms, bands at 4 k-points): from 12 s (75 k-points) to 20 s (12 k-points) on 16 vCPUs (Intel Xeon), summing to 63 s.", "icet and the learned potential PET-MAD, search for a special quasirandom structure, and its relaxation to start DFT from (120 atoms): 2.5 min on 4 vCPUs (AMD EPYC).", "r²SCAN+SOC single point with band energies, 2 runs (10 atoms, 12 k-points, bands at 4 k-points): 12 to 13 s each on 4 vCPUs (Intel Xeon).", "HSE06 single point with unfolded bands (120 atoms, 1 k-point, bands at 4 k-points): 53 min on 16 vCPUs (Intel Xeon).", "Together these used 16 vCPU-hours.", "Its runs, timed or not, include those on its pure end members."]}}